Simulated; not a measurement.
{"formula": "ZnIn4P4S", "space_group": "R3m", "property": "core-level binding energy in X-ray photoemission", "of": {"line": "P 2p3/2"}, "method": {"name": "HSE06 without the valence electrons' spin–orbit coupling, with a core electron taken out of one atom in a supercell of 90 atoms, and the valence electrons relaxed (ΔSCF)", "program": "dft", "known_error": "In our tests without moments, this calculation in HSE06 missed 25 measured lines of B to Ti by 0.45 eV on average, mostly on the low side."}, "notes": ["The hole leaves the supercell charged. The DFT code adds 0.17 eV for its periodic images, with the electrons' permittivity of 8.5 to 8.8 that it gives in r²SCAN.", "Counted from the valence band's top, an energy tells as much of that top as of the atom's charge, and a spectrum that is counted from the Fermi level would lie higher.", "The sites of P are numbered as the structure lists them, and a value without a site is the mean over its atoms.", "The energies are the calculation's own, with no measured line to set their scale. In the supercell, the DFT code's search for a lower state of the electrons was off. Satellites, vibrations and surfaces are left out."], "caution": "The crystal's structure or ground state is in some doubt; see the notes after the results.", "values": {"binding_energy_from_the_valence_band_top_eV": 127.87, "binding_energy_from_the_valence_band_top_by_site_eV": {"P1": 127.53, "P2": 128.21, "P3": 127.75, "P4": 127.97}, "counted_from": "the valence band's top"}, "structure": {"cell": {"a": 4.113, "c": 50.026}, "sites": [["Zn", "3a", 0, 0, 0], ["In", "3a", 0, 0, 0.2001], ["In", "3a", 0, 0, 0.3966], ["In", "3a", 0, 0, 0.6015], ["In", "3a", 0, 0, 0.7983], ["P", "3a", 0, 0, 0.0461], ["P", "3a", 0, 0, 0.2513], ["P", "3a", 0, 0, 0.4478], ["P", "3a", 0, 0, 0.8495], ["S", "3a", 0, 0, 0.6516]], "relaxed_in": "r²SCAN+rVV10", "starting_structure": "a calculated one, made by putting other elements into a structure from the Materials Project or the Crystallography Open Database and relaxing it with the learned potential PET-OMat"}, "ground_state": {"method": "r²SCAN+rVV10", "program": "dft", "energy_above_hull_meV_per_atom": 38, "magnetic_order": "none"}, "notes_on_the_results": {"notes": ["The same calculation in plain r²SCAN gives a mean of 129.92 eV. Part of that difference is the core's own, and alike in all of the element's crystals.", "The remaining notes are on the crystal's structure and ground state.", "At its size, the gap in r²SCAN+rVV10 is typically 20 to 40% too narrow, by our tests, and can be under half the real one."]}, "run_times": {"this_property": ["HSE06 single point (10 atoms, 36 k-points): 17 s on 16 vCPUs (AMD EPYC).", "r²SCAN DFPT permittivity and Born charges with their ground state (10 atoms, 169 k-points, 675-point k-mesh for the density and further k-points of its own for the field's response): 91 s on 16 vCPUs (AMD EPYC).", "pydefect, image-charge correction: 2 s on 4 vCPUs (AMD EPYC).", "HSE06 ΔSCF core-level binding energy from a ground state and a spin-polarised core-hole run, 4 runs (90 atoms, 4 k-points): 54 to 81 min each on 32 vCPUs, summing to 4.5 h.", "r²SCAN+rVV10 single point (10 atoms, 36 k-points): 10 s on 4 vCPUs (AMD EPYC).", "r²SCAN single point (10 atoms, 36 k-points): 11 s on 4 vCPUs (AMD EPYC).", "r²SCAN ΔSCF core-level binding energy from a ground state and a spin-polarised core-hole run, 4 runs (90 atoms, 4 k-points): 2.4 to 3.0 min each on 16 vCPUs (AMD EPYC), summing to 11 min.", "Together these used 146 vCPU-hours."]}}